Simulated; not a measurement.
{"formula": "BaSrFe4O8", "space_group": "Imm2", "property": "orbital make-up of the electronic states", "method": {"name": "r²SCAN+U (U = 2.5 eV on Fe), with Löwdin's projections of the states", "program": "our DFT code", "known_error": "In our tests on eleven compounds of Cr to Ni, VASP's U, which acts on other orbitals than our DFT code's, gave the d states 1 to 9 points more of the valence edge, in one made the lowest empty state another band's, and moved the d states' centre up by up to 0.4 eV and the anion's p down by up to 0.6 in the five where those were compared, while another choice of orbitals often changes a share by 10 to 60% of itself."}, "notes": ["Our DFT code projects the states on free atoms' orbitals, made orthogonal by Löwdin's method, and our own script averages over energy, so counts and shares are approximate.", "A shell's centre is the mean energy of the middle 80% of its filled states, over all its element's atoms, and its marks are the means around their 10% and 90% points. Its count includes its share of the bonds, so a formally empty shell has one too.", "What a shell has below the lowest energy that is counted, as in the 2s bands of N, O and F, is left out, so its count can be short.", "Energies are from the valence-band top, and states are counted down to −12 eV, or −17 for Ba 5p. A shell may have gaps between its marks, so its centre is a mean and needn't be a level. Weight in a distant band can pull a mark far out, and the centre too.", "The U lowers the filled states of the shell that it acts on and raises the empty ones, so these figures depend on its size.", "The shares of the highest filled and the lowest empty state are means over any states that are degenerate with them. Those within 0.3 eV can differ, since a flatter band nearby can outweigh that state.", "The rest of the states lies in shells that aren't named, such as most elements' outer s, or in no orbital, as between the atoms. Most metals' empty p shells aren't projected on, so their neighbours' counts and shares take in part of that weight.", "The empty d shells of Ba and Sr are projected on for the shares, and not for the counts.", "The d shells of Ba and Sr are wide enough to take in part of the neighbours' states, so their weight in the filled states can be too high.", "These states are calculated without spin–orbit coupling, which would split Ba 5p.", "The remaining notes are on the crystal's structure and ground state.", "In our tests on oxides, the gap in r²SCAN with a U missed measured ones by 0.5 eV on average, and was about as often too wide as too narrow.", "r²SCAN+U can choose the wrong magnetic order, or give one to a crystal that really has none."], "values": {"filled_shells": {"Ba 5p": {"electrons_per_atom": 5.9, "centre_eV": -11.0, "lower_mark_eV": -11.1, "upper_mark_eV": -10.7}, "Fe 3d": {"electrons_per_atom": 5.8, "centre_eV": -4.62, "lower_mark_eV": -5.9, "upper_mark_eV": -0.8}, "O 2p": {"electrons_per_atom": 5.2, "centre_eV": -2.15, "lower_mark_eV": -5.0, "upper_mark_eV": -0.4}}, "shares_within_0.3_eV_of_the_valence_band_top_percent": {"O 2p": 77, "Fe 3d": 19, "Ba 5d": 1, "Sr 4d": 1, "the rest": 3}, "shares_within_0.3_eV_of_the_conduction_band_bottom_percent": {"Fe 3d": 84, "O 2p": 12, "Ba 5d": 1, "Sr 4d": 1, "the rest": 2}, "shares_of_the_highest_filled_state_percent": {"O 2p": 78, "Fe 3d": 18, "the rest": 3}, "shares_of_the_lowest_empty_state_percent": {"Fe 3d": 89, "O 2p": 8, "Ba 5d": 1, "the rest": 2}}, "structure": {"cell": {"a": 8.416, "b": 9.423, "c": 5.293}, "sites": [["Ba", "2a", 0, 0, 0], ["Sr", "2b", 0, 0.5, 0.4371], ["Fe", "8e", 0.211, 0.3331, 0.9635], ["O", "4c", 0.1977, 0, 0.588], ["O", "4d", 0, 0.3281, 0.0652], ["O", "8e", 0.215, 0.335, 0.6099]], "relaxed_in": "r²SCAN+U (U = 2.5 eV on Fe)", "starting_structure": "a calculated one from the Open Quantum Materials Database"}, "ground_state": {"method": "r²SCAN+U", "program": "our DFT code", "energy_above_hull_meV_per_atom": 0, "magnetic_order": "antiferromagnetic"}, "notes_on_the_results": {"notes": ["The highest energy at which Ba 5p holds most of the states is −10.84 eV, and the next band begins 4.70 eV above that."]}, "run_times": {"this_property": ["Our DFT code, r²SCAN+U single point with density of states, 2 runs (28 atoms, 45 k-points, 462-point k-mesh for the density of states, spin-polarised): 3.6 to 4.3 min each on 16 vCPUs (Intel Xeon).", "Of these, the runs added for the analysis of the shells (methods run: r²SCAN+U) used 69 vCPU-minutes.", "Of these, the runs added for the analysis of the band edges (methods run: r²SCAN+U) used 57 vCPU-minutes.", "A calculation may also rest on runs that weren't added for it."]}}